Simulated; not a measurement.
{"formula": "TiRhIrGa", "space_group": "F-43m", "property": "Bader charges", "method": {"name": "r²SCAN, with Bader's analysis of the density", "program": "our DFT code", "known_error": "In our tests on over 100 crystals, our DFT code's and VASP's mean charges of an element differed by 0.01 e in the median, and by about 0.3 e at most, in perchlorates, where our DFT code's match a calculation with all the electrons."}, "notes": ["A Bader charge is not an oxidation state: in a salt it's usually smaller, and in an alloy it also counts how the atoms share the space.", "Our own script averages the atoms' charges, and gives any maximum of the density on a bond between two like atoms of a non-metal or metalloid to those atoms.", "Electrons between the atoms, as in an electride, count as an atom's unless the density has a maximum there.", "The values leave out spin–orbit coupling.", "The remaining notes are on the crystal's structure and ground state.", "The magnetic orders were compared without spin–orbit coupling, which is strong on Rh, and can change which is lowest.", "r²SCAN can give a metal moments that are too large, or that the real one lacks, and can choose the wrong order."], "structure": {"cell": {"a": 6.109}, "sites": [["Ti", "4a", 0, 0, 0], ["Rh", "4c", 0.25, 0.25, 0.25], ["Ir", "4d", 0.75, 0.75, 0.75], ["Ga", "4b", 0.5, 0.5, 0.5]], "relaxed_in": "r²SCAN", "starting_structure": "a calculated one from the Alexandria database"}, "values": {"mean_charges_e": {"Ti": 1.56, "Rh": -0.74, "Ir": -1.38, "Ga": 0.55}, "mean_basin_volumes_Å3": {"Ti": 8.8, "Rh": 16.8, "Ir": 20.1, "Ga": 11.3}}, "ground_state": {"method": "r²SCAN", "program": "our DFT code", "energy_above_hull_meV_per_atom": 57, "magnetic_order": "ferromagnetic"}, "notes_on_the_results": {"notes": ["The remaining notes are on the crystal's structure and ground state.", "The crystal lies 57 meV per atom above another structure of this formula, one from OQMD in space group I-4m2."]}, "run_times": {"this_property": ["Our DFT code, r²SCAN single point with Bader charges (4 atoms, 16×16×16 k-mesh, spin-polarised): 49 s on 4 vCPUs (AMD EPYC)."]}}